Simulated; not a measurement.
{"formula": "Zr6C2O", "space_group": "Pnnm", "property": "electric field gradients and quadrupole couplings", "method": {"name": "r²SCAN", "program": "dft", "known_error": "In our tests on 74 crystals, 83 quadrupole couplings of various elements lay typically 10% from the measured ones, and within 25% four times in five, though small ones can be far off."}, "notes": ["The gradients are for atoms at rest. Vzz is the tensor's principal value of largest size. A coupling is the size of eQVzz/h, for the isotope's tabulated quadrupole moment Q (Stone, IAEA, INDC(NDS)-0833, 2021). A site's number counts its element's sites in the structure's order."], "caution": "Some of these results are doubtful; see the notes after them.", "values": {"sites": {"Zr1": {"Vzz_1e21_V_per_m2": 7.42, "asymmetry": 0.4, "isotope": "91Zr", "quadrupole_coupling_size_MHz": 31.6, "highest_NQR_line_MHz": 9.2}, "Zr2": {"Vzz_1e21_V_per_m2": -12.2, "asymmetry": 0.44, "isotope": "91Zr", "quadrupole_coupling_size_MHz": 52.0, "highest_NQR_line_MHz": 15.1}, "C": {"Vzz_1e21_V_per_m2": 0.17, "asymmetry": 0.51}, "O": {"Vzz_1e21_V_per_m2": -0.69, "asymmetry": 0.25, "Vzz_axis": "at 22° to its shortest bond (to Zr)", "isotope": "17O", "quadrupole_coupling_size_MHz": 0.425, "highest_NQR_line_MHz": 0.126}}}, "structure": {"cell": {"a": 5.338, "b": 5.688, "c": 9.919}, "sites": [["Zr", "4g", 0.2322, 0.1668, 0], ["Zr", "8h", 0.2469, 0.1712, 0.3349], ["C", "4e", 0, 0, 0.168], ["O", "2c", 0, 0.5, 0]], "relaxed_in": "r²SCAN", "starting_structure": "a calculated one from the Alexandria database"}, "ground_state": {"method": "r²SCAN", "program": "dft", "energy_above_hull_meV_per_atom": 69, "magnetic_order": "none"}, "notes_on_the_results": {"notes": ["By Löwdin's projections, O's p orbital along the axis of Vzz holds 1.65 electrons, and the two across it 1.64 each on average. These counts move charge from anions to cations, so they compare only between sites with like neighbours, and to about 0.03 electron. In our tests an imbalance of under 0.2 electron followed the gradient poorly.", "At Zr1, Zr2 and C, a coarser mesh of k-points may change the gradient by up to a quarter, or by 0.04 × 10²¹ V/m² where it is small."]}, "run_times": {"this_property": ["r²SCAN single point with electric field gradients, 2 runs (18 atoms): 11 s (320 k-points) and 23 s (630 k-points) on 16 vCPUs (AMD EPYC).", "r²SCAN single point (18 atoms, 320 k-points): 31 s on 16 vCPUs (AMD EPYC).", "Together these used 17 vCPU-minutes."]}}